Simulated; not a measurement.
{"material": "amorphous Fe₅₇Si₁₇B₁₄Ni₁₂", "nominal_atomic_percent": {"B": 14.0, "Fe": 57.0, "Ni": 12.0, "Si": 17.0}, "how_its_cells_were_made": "The learned potential PET-OMat-S 1.0 cooled 4 melts of about 100 atoms (starting temperature 2500 to 2700 K) at 68 to 73 K/ps, with its pressure corrected to DFT's, to 45% of their starting temperature, and then to 300 K in a few ps. VASP, in r²SCAN at one k-point, with collinear spin from a ferromagnetic start, then relaxed each glass's atoms and volume at 0 K. So fast a quench leaves more disorder than a real glass has, and the composition may really crystallise or unmix.", "cell": "Number 1 of 4. One cell's values scatter about the glass's.", "atoms_in_the_cell": {"B": 14, "Fe": 57, "Ni": 12, "Si": 17}, "structure": {"method": "A learned potential's quench, relaxed in r²SCAN by VASP.", "cubic_cell_side_angstrom": 10.244, "positions_angstrom": {"B": [[4.29, 4.97, 0.1], [1.07, 8.24, 5.5], [9.48, 2.92, 5.94], [2.69, 0.81, 4.51], [4.61, 0.67, 0.82], [3.91, 9.67, 9.82], [2.16, 4.82, 5.67], [4.27, 0.06, 7.12], [3.13, 3.81, 6.97], [4.5, 6.89, 6.55], [7.07, 8.59, 1.97], [10.05, 0.31, 2.58], [3.02, 10.17, 8.36], [2.24, 7.47, 0.82]], "Fe": [[3.91, 9.24, 3.9], [8.4, 9.81, 1.04], [8.67, 9.19, 3.41], [0.43, 6.11, 5.76], [2.83, 2.89, 5.06], [0.4, 1.37, 0.9], [4.87, 1.07, 8.93], [8.75, 5.46, 0.33], [8.33, 1.55, 2.22], [8.21, 7.84, 9.64], [4.15, 7.48, 10.06], [1.01, 1.47, 5.84], [2.82, 1.72, 7.38], [0.9, 5.9, 1.67], [1.23, 9.71, 3.87], [5.01, 8.73, 5.9], [4.62, 2.87, 0.95], [6.93, 2.35, 8.43], [3.26, 9.42, 1.56], [6.46, 6.59, 6.1], [6.62, 1.52, 0.54], [6.33, 0.43, 6.97], [10.1, 5.63, 8.23], [0.76, 8.83, 1.65], [0.9, 7.93, 7.55], [0.63, 4.18, 10.02], [2.11, 5.31, 3.7], [10.07, 3.48, 2.07], [0.26, 7.43, 3.76], [7.26, 2.52, 5.81], [3.46, 8.13, 7.85], [0.35, 7.12, 9.97], [2.39, 5.8, 9.7], [2.5, 9.71, 6.12], [4.69, 0.92, 5.16], [9.85, 9.52, 5.69], [2.72, 7.21, 5.37], [8.71, 9.31, 7.76], [6.07, 8.05, 8.12], [3.6, 1.42, 2.68], [6.15, 2.31, 3.06], [4.23, 5.06, 5.76], [0.48, 3.79, 4.55], [5.8, 0.01, 2.51], [4.72, 5.58, 8.25], [7.27, 6.51, 2.36], [2.68, 1.32, 10.2], [6.42, 8.13, 3.94], [5.8, 9.13, 0.31], [9.0, 3.45, 7.97], [2.28, 3.46, 1.56], [8.63, 4.87, 5.99], [3.31, 3.53, 9.11], [0.86, 0.1, 7.9], [6.58, 4.97, 4.17], [9.29, 5.4, 3.22], [4.61, 6.48, 3.95]], "Ni": [[7.52, 3.98, 1.9], [2.02, 8.94, 9.67], [4.91, 2.82, 7.09], [3.35, 5.94, 1.68], [4.11, 4.02, 3.18], [5.51, 5.19, 1.69], [7.12, 0.42, 4.52], [6.21, 4.11, 9.81], [1.08, 3.79, 7.04], [9.07, 1.18, 9.22], [9.43, 1.37, 4.37], [7.53, 5.71, 8.36]], "Si": [[6.48, 4.39, 6.92], [6.3, 6.42, 10.14], [0.89, 2.25, 8.75], [5.2, 3.17, 4.92], [8.71, 7.14, 7.16], [8.34, 3.33, 3.92], [9.18, 7.47, 1.65], [8.31, 6.88, 4.62], [1.28, 1.88, 3.27], [5.05, 7.75, 2.04], [10.08, 9.43, 9.73], [2.37, 5.92, 7.42], [7.13, 10.18, 9.12], [8.54, 3.05, 0.13], [2.46, 7.6, 2.98], [8.83, 1.17, 6.89], [7.41, 8.89, 5.92]]}}, "density": {"method": "The volume that VASP's r²SCAN gave after the learned potential's quench.", "known_error": "Against 31 measured amorphous metals it was 3% high on average, and its root-mean-square error in a change was 9%.", "g_per_cm3": 6.98}}